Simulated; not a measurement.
{"formula": "GeI2", "space_group": "P-3m1", "property": "surface energy and band edges", "of": {"face": "(1 0 -1 0)", "termination": "I, with Ge at 1.22 Å beneath it as cut"}, "method": {"name": "r²SCAN+rVV10 on a slab, with HSE06 for the band edges that are marked so", "program": "dft", "known_error": "In our tests on ten faces, ionisation energies were on average 0.4 eV off in HSE06 and 0.8 in r²SCAN, and up to 1.1 and 1.7 too low (MgO), and seven faces' affinities 0.3 and 0.4 eV off on average, and up to 0.9 and 1.2; the surface energy is untested."}, "notes": ["Layers, chains or molecules can stay where the learned potential left them, with forces under the limit, so the outer atoms' moves are unsure.", "The cut breaks 6.9 Ge–I (3.00 Å) bonds per nm², for the two new faces together.", "The slab is bare and stoichiometric. A learned potential (PET-OMat) chose its cut and starting positions, from which r²SCAN+rVV10 relaxed it, with its middle held. A reconstruction may have been missed.", "The remaining notes are on the crystal's structure and ground state.", "The gap of a halide in r²SCAN+rVV10 is typically 25 to 35% too narrow, by our tests.", "With spin–orbit coupling a gap in r²SCAN+rVV10 is usually too narrow, so it needn't be nearer the real one than the gap without."], "values": {"surface_energy_J_per_m2": 0.25, "ionisation_energy_eV": 5.94, "electron_affinity_eV": 3.75, "ionisation_energy_hse06_eV": 6.19, "electron_affinity_hse06_eV": 3.6, "gap_at_face_eV": 2.19, "tensile_surface_stress_averaged_over_directions_N_per_m": 0.0, "outer_atoms_move_out_from_slab_middle_A": {"I": -0.04}}, "structure": {"cell": {"a": 4.223, "c": 6.895}, "sites": [["Ge", "1a", 0, 0, 0], ["I", "2d", "1/3", "2/3", 0.2534]], "relaxed_in": "r²SCAN+rVV10", "starting_structure": "a calculated one from the Materials Cloud three-dimensional crystals database, as copied in the data set Massive Atomic Diversity", "slab": {"atoms": 21, "thickness_A": 25.6, "surface_cell": {"a": 4.22, "b": 6.9, "gamma": 90.0}}}, "ground_state": {"method": "r²SCAN+rVV10", "program": "dft", "energy_above_hull_meV_per_atom": 0, "magnetic_order": "none"}, "notes_on_the_results": {"notes": ["The values leave out spin–orbit coupling, which takes the crystal's gap from 2.19 to 2.05 eV, and can move both band edges."]}, "run_times": {"this_property": ["The learned potential PET-OMat, first guess at the structure, which DFT may not use (3 atoms): 8 s on 4 vCPUs (Intel Xeon).", "The learned potential PET-OMat, screening and relaxations of candidate slabs, 3 runs (at most 128 atoms): from 26 s (1 face) to 71 s (12 faces) on 16 vCPUs (AMD EPYC), summing to 2.0 min.", "r²SCAN+rVV10 relaxation in a fixed cell, 2 runs (16 k-points, cell with vacuum, 2 steps): 5 s (6 atoms) and 12 s (9 atoms) on 4 vCPUs.", "r²SCAN+rVV10 relaxation in a fixed cell, 4 runs (cell with vacuum): from 11 s (15 atoms, 12 k-points, 4 steps) to 29 s (21 atoms, 12 k-points, 7 steps) on 16 vCPUs (Intel Xeon), summing to 87 s.", "r²SCAN+rVV10 single point, 9 runs: from 3 s (3 atoms, 100 k-points) to 22 s (15 atoms, 6 k-points, cell with vacuum) on 4 vCPUs, summing to 1.7 min.", "r²SCAN+rVV10 single point, 3 runs (15 k-points, cell with vacuum): from 11 s to 18 s (both of those: 21 atoms) on 16 vCPUs (Intel Xeon), summing to 41 s.", "r²SCAN+rVV10 single point with band energies, 3 runs: from 6 s (3 atoms, 75 k-points, bands at 1 k-point) to 20 s (9 atoms, 25 k-points, bands at 16 k-points, cell with vacuum) on 4 vCPUs (Intel Xeon), summing to 33 s.", "r²SCAN+rVV10 single point with band energies, 2 runs (21 atoms, 15 k-points, cell with vacuum): 28 s (bands at 26 k-points) and 46 s (bands at 35 k-points) on 16 vCPUs (Intel Xeon).", "HSE06 single point with band energies (3 atoms, 144 k-points, bands at 3 k-points): 14 s on 16 vCPUs (AMD EPYC).", "HSE06 single point, 3 runs (cell with vacuum): from 7 s (6 atoms, 9 k-points) to 31 s (15 atoms, 6 k-points) on 16 vCPUs (Intel Xeon), summing to 59 s.", "Together these used 1.9 vCPU-hours.", "These runs were for 3 cuts of its faces together."]}}